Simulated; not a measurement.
{"formula": "Li5H4F", "space_group": "R-3m", "property": "Bader charges", "method": {"name": "r²SCAN, with Bader's analysis of the density", "program": "our DFT code", "known_error": "In our tests on over 100 crystals, our DFT code's and VASP's mean charges of an element differed by 0.01 e in the median, and by about 0.3 e at most, in perchlorates, where our DFT code's match a calculation with all the electrons."}, "notes": ["A Bader charge is not an oxidation state: in a salt it's usually smaller, and in an alloy it also counts how the atoms share the space.", "Our own script averages the atoms' charges, and gives any maximum of the density on a bond between two like atoms of a non-metal or metalloid to those atoms.", "The remaining notes are on the crystal's structure and ground state.", "The gap in r²SCAN is typically 20 to 30% too narrow, by our tests."], "values": {"mean_charges_e": {"Li": 0.88, "H": -0.87, "F": -0.94}, "mean_basin_volumes_Å3": {"Li": 3.3, "H": 12.6, "F": 13.8}}, "structure": {"cell": {"a": 2.828, "c": 34.766}, "sites": [["Li", "3a", 0, 0, 0], ["Li", "6c", 0, 0, 0.1997], ["Li", "6c", 0, 0, 0.3998], ["H", "6c", 0, 0, 0.0997], ["H", "6c", 0, 0, 0.3001], ["F", "3b", 0, 0, 0.5]], "relaxed_in": "r²SCAN", "starting_structure": "a calculated one from the Alexandria database"}, "ground_state": {"method": "r²SCAN", "program": "our DFT code", "energy_above_hull_meV_per_atom": 7, "magnetic_order": "none"}, "run_times": {"this_property": ["Our DFT code, r²SCAN single point with Bader charges (10 atoms, 675 k-points): 8 s on 4 vCPUs (Intel Xeon)."]}}